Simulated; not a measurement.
{"material": "amorphous Y₀.₆Hf₀.₄O₁.₇ on Ge", "family": "amorphous insulators on silicon, germanium and other cubic channels", "design": {"channel": "Ge", "host": "Y", "guest": "Hf", "share": 0.4, "nitrogen": 0}, "what": "one periodic stack of amorphous Y₀.₆Hf₀.₄O₁.₇ and Ge(001), with two interfaces", "formula": "Hf17Y26Ge88O89", "method": "A stack is periodic, with two abrupt interfaces on Ge(001), and has no native oxide, interlayer, hydrogen or fixed charge. The insulator has just enough extra anions to take the electrons of the faces' cut bonds. The insulator was melted and quenched between the faces by the learned potential PET-MAD, with every mass set to 25 u, under restraints that keep the channel whole, its back bonds free of anions, the anions apart and the film unpolarised. Then r²SCAN relaxed it for up to about eight steps at one k-point, with the channel's inner planes held, and lined up the two sides by the potentials at their atoms. The insulator's edges are medians over 6 cells of the glass alone, which PET-MAD quenched and r²SCAN relaxed. They are from PBE0 with 1/ε∞ of exact exchange, in one snapshot of PET-MAD's zero-point and 300 K vibrations. The channel's edges are HSE06's at r²SCAN's lattice, with the valence edge raised as spin–orbit coupling raises r²SCAN's. The code is our DFT code, but for the channel's lattice and spin–orbit shift and the glass's ε∞, which are VASP's.", "check_against_measurements": {"summary": "This method failed its check, against internal photoemission from one group on 12 channels and photoemission from seven groups on silicon. Between channels, a change in the insulator's conduction edge over the channel's valence edge was 0.68 eV off (root mean square), where 0.5 was allowed and predicting no change gives 0.70. A change of insulator was 0.69 eV off for electrons, against 0.64, and 0.87 for holes, against 0.92. Without silica, both were about twice as far off as predicting no change. Against internal photoemission, the conduction edges of insulators other than silica lay 0.5 eV too low on silicon, on average, and 0.5 eV too high on germanium. Barriers for holes were 0.7 eV too high on average, and Al₂O₃'s and HfO₂'s on silicon 0.9 to 2.3 eV too high. Nine of the alloy channels weren't compared, SiGe among them. The channel's gap, which the barrier for electrons subtracts, is unchecked, as are the density, the permittivity and the bonds.", "properties": {}}, "caveats": ["The potential feels no long-range field, and it sets where the ions near the interface end up, and so the interface's dipole. Melting eight pairs again in r²SCAN moved their mean barriers by up to 0.7 eV, and the standard errors leave that out.", "A stack has a gap if r²SCAN gives it over 0.3 eV at its one k-point. The others are averaged in, and the mean is unsound if they are the majority.", "By our own rule, a cell is partly crystallised if its cations' strongest Bragg peak is over half a perfect crystal's. Glassy ones have 0.15 to 0.4 of it, and some lie between.", "The hybrid's gaps of these glasses can miss those of real films by about 2 eV either way. Silica's is 9.9 eV against a measured 8.9 (Afanas'ev and Stesmans, 2000)."], "this_stack": {"electron_barrier_ev": 2.417, "hole_barrier_ev": 2.961, "r2scan_gap_at_one_k_point_ev": 0.785}, "mean_of_all_stacks": {"electron_barrier_ev": 2.687, "hole_barrier_ev": 2.691, "percent_with_a_gap": 90.0}, "partly_crystallised": false, "strongest_bragg_peak_of_the_cations": 0.2, "mean_atom_of_the_channel_faces": {"bonds_to_insulator_anions": 2.188, "bonds_to_insulator_cations": 0.0, "bonds_along_the_face": 0.0, "share_with_under_four_bonds": 0.0}, "largest_force_left_ev_angstrom": 0.101, "quench_ps": 13.8, "structure_from_learned_potential": {"lattice_angstrom": [[11.361, 0.0, 0.0], [0.0, 11.361, 0.0], [0.0, 0.0, 30.693]], "sites_fractional": [["Ge", 0.9997, 0.9739, 0.4767], ["Ge", 0.2682, 0.296, 0.4653], ["Ge", 0.041, 0.5472, 0.4704], ["Ge", 0.2816, 0.762, 0.4647], ["Ge", 0.4997, 0.9918, 0.4575], ["Ge", 0.7778, 0.261, 0.4662], ["Ge", 0.4959, 0.4881, 0.4619], ["Ge", 0.7878, 0.7627, 0.4726], ["Ge", 0.1251, 0.3943, 0.4183], ["Ge", 0.3781, 0.1419, 0.4203], ["Ge", 0.137, 0.8797, 0.4207], ["Ge", 0.3871, 0.6293, 0.4157], ["Ge", 0.6392, 0.3746, 0.4187], ["Ge", 0.8863, 0.1107, 0.4217], ["Ge", 0.6404, 0.8658, 0.4195], ["Ge", 0.8915, 0.6329, 0.4203], ["Ge", 0.0, 0.252, 0.3742], ["Ge", 0.2545, 0.0098, 0.3731], ["Ge", 0.0082, 0.7583, 0.3719], ["Ge", 0.2547, 0.5059, 0.3705], ["Ge", 0.5062, 0.2565, 0.3716], ["Ge", 0.755, 0.0012, 0.3723], ["Ge", 0.5089, 0.7544, 0.3706], ["Ge", 0.7581, 0.5073, 0.3731], ["Ge", 0.125, 0.125, 0.3239], ["Ge", 0.375, 0.375, 0.3239], ["Ge", 0.125, 0.625, 0.3239], ["Ge", 0.375, 0.875, 0.3239], ["Ge", 0.625, 0.125, 0.3239], ["Ge", 0.875, 0.375, 0.3239], ["Ge", 0.625, 0.625, 0.3239], ["Ge", 0.875, 0.875, 0.3239], ["Ge", 0.0, 0.0, 0.2776], ["Ge", 0.25, 0.25, 0.2776], ["Ge", 0.0, 0.5, 0.2776], ["Ge", 0.25, 0.75, 0.2776], ["Ge", 0.5, 0.0, 0.2776], ["Ge", 0.75, 0.25, 0.2776], ["Ge", 0.5, 0.5, 0.2776], ["Ge", 0.75, 0.75, 0.2776], ["Ge", 0.125, 0.375, 0.2313], ["Ge", 0.375, 0.125, 0.2313], ["Ge", 0.125, 0.875, 0.2313], ["Ge", 0.375, 0.625, 0.2313], ["Ge", 0.625, 0.375, 0.2313], ["Ge", 0.875, 0.125, 0.2313], ["Ge", 0.625, 0.875, 0.2313], ["Ge", 0.875, 0.625, 0.2313], ["Ge", 0.0, 0.25, 0.1851], ["Ge", 0.25, 0.0, 0.1851], ["Ge", 0.0, 0.75, 0.1851], ["Ge", 0.25, 0.5, 0.1851], ["Ge", 0.5, 0.25, 0.1851], ["Ge", 0.75, 0.0, 0.1851], ["Ge", 0.5, 0.75, 0.1851], ["Ge", 0.75, 0.5, 0.1851], ["Ge", 0.125, 0.125, 0.1388], ["Ge", 0.375, 0.375, 0.1388], ["Ge", 0.125, 0.625, 0.1388], ["Ge", 0.375, 0.875, 0.1388], ["Ge", 0.625, 0.125, 0.1388], ["Ge", 0.875, 0.375, 0.1388], ["Ge", 0.625, 0.625, 0.1388], ["Ge", 0.875, 0.875, 0.1388], ["Ge", 0.0077, 0.9947, 0.0931], ["Ge", 0.2487, 0.2492, 0.0901], ["Ge", 0.9986, 0.5016, 0.0921], ["Ge", 0.2474, 0.7532, 0.0931], ["Ge", 0.505, 0.9946, 0.0912], ["Ge", 0.7533, 0.2494, 0.093], ["Ge", 0.5068, 0.4949, 0.0943], ["Ge", 0.7565, 0.744, 0.0893], ["Ge", 0.1177, 0.3766, 0.0448], ["Ge", 0.382, 0.1242, 0.0458], ["Ge", 0.1158, 0.8634, 0.0439], ["Ge", 0.3813, 0.6226, 0.0537], ["Ge", 0.6356, 0.381, 0.0471], ["Ge", 0.8847, 0.1236, 0.0495], ["Ge", 0.6287, 0.865, 0.0424], ["Ge", 0.8904, 0.6263, 0.04], ["Ge", 0.9704, 0.2706, 0.9983], ["Ge", 0.2675, 0.9819, 0.0036], ["Ge", 0.0438, 0.6885, 0.9819], ["Ge", 0.2597, 0.5015, 0.0078], ["Ge", 0.5342, 0.2316, 0.0042], ["Ge", 0.7518, 0.009, 0.0036], ["Ge", 0.4784, 0.7501, 0.0002], ["Ge", 0.7699, 0.4853, 0.9952], ["O", 0.91, 0.5779, 0.6712], ["Y", 0.4046, 0.9188, 0.5502], ["Y", 0.8728, 0.5671, 0.5805], ["O", 0.1461, 0.6639, 0.4864], ["Y", 0.0108, 0.3031, 0.5338], ["Hf", 0.9505, 0.0733, 0.8267], ["O", 0.0109, 0.7056, 0.5897], ["O", 0.2852, 0.0692, 0.556], ["O", 0.7191, 0.251, 0.5221], ["Hf", 0.3768, 0.3333, 0.9159], ["Y", 0.5971, 0.6833, 0.7646], ["O", 0.1354, 0.4413, 0.7012], ["O", 0.8184, 0.9922, 0.951], ["O", 0.9007, 0.3471, 0.478], ["O", 0.8782, 0.2028, 0.8702], ["O", 0.9863, 0.7731, 0.7105], ["O", 0.4999, 0.2324, 0.5475], ["O", 0.7972, 0.6993, 0.5254], ["O", 0.9754, 0.5853, 0.9483], ["Y", 0.5821, 0.606, 0.8947], ["Hf", 0.8168, 0.7356, 0.6845], ["O", 0.4638, 0.4423, 0.5925], ["Y", 0.5986, 0.5007, 0.6547], ["Hf", 0.2847, 0.0489, 0.8716], ["O", 0.3624, 0.858, 0.9893], ["O", 0.9677, 0.7045, 0.8491], ["O", 0.7831, 0.9084, 0.6786], ["O", 0.0492, 0.6084, 0.7728], ["Y", 0.8778, 0.8521, 0.5664], ["O", 0.4725, 0.1845, 0.7174], ["Y", 0.1066, 0.5753, 0.8414], ["O", 0.0182, 0.0098, 0.693], ["O", 0.3542, 0.8947, 0.8869], ["O", 0.2659, 0.6007, 0.5839], ["Hf", 0.0514, 0.2774, 0.8826], ["O", 0.2219, 0.8599, 0.5918], ["Y", 0.3262, 0.2537, 0.575], ["O", 0.1951, 0.6261, 0.979], ["O", 0.6522, 0.0551, 0.8843], ["O", 0.7113, 0.5399, 0.9466], ["Hf", 0.1551, 0.7214, 0.5545], ["O", 0.7014, 0.475, 0.595], ["O", 0.7884, 0.0218, 0.5807], ["Y", 0.3139, 0.2678, 0.6861], ["Hf", 0.0537, 0.6015, 0.7074], ["O", 0.1129, 0.0902, 0.8786], ["O", 0.7126, 0.1291, 0.6963], ["Hf", 0.5536, 0.1138, 0.6566], ["O", 0.2398, 0.4698, 0.8029], ["O", 0.3811, 0.3968, 0.4827], ["O", 0.5469, 0.9985, 0.6018], ["O", 0.0131, 0.5126, 0.5251], ["O", 0.0141, 0.207, 0.9479], ["O", 0.7164, 0.7611, 0.8955], ["O", 0.2408, 0.3603, 0.629], ["Y", 0.2751, 0.762, 0.9288], ["Y", 0.3025, 0.5373, 0.6504], ["O", 0.3135, 0.0, 0.8102], ["O", 0.576, 0.0248, 0.7844], ["Y", 0.7316, 0.984, 0.7473], ["O", 0.9235, 0.2374, 0.6797], ["O", 0.6555, 0.2985, 0.8698], ["O", 0.5368, 0.952, 0.6867], ["Hf", 0.8099, 0.2647, 0.7276], ["O", 0.6484, 0.6667, 0.6917], ["Hf", 0.6446, 0.1059, 0.5592], ["O", 0.4345, 0.4195, 0.691], ["O", 0.0529, 0.9547, 0.7925], ["O", 0.4642, 0.6888, 0.9471], ["Hf", 0.5977, 0.3764, 0.5567], ["Y", 0.9442, 0.7873, 0.787], ["O", 0.8591, 0.9009, 0.4906], ["O", 0.7732, 0.7417, 0.6184], ["O", 0.3301, 0.7341, 0.5222], ["Hf", 0.4091, 0.4808, 0.8164], ["O", 0.5223, 0.7722, 0.5696], ["Y", 0.0488, 0.3329, 0.642], ["O", 0.4426, 0.4611, 0.8811], ["Hf", 0.1184, 0.0439, 0.7405], ["Hf", 0.1192, 0.0258, 0.5668], ["O", 0.2016, 0.2885, 0.5175], ["Y", 0.0985, 0.3582, 0.7678], ["Y", 0.3598, 0.7998, 0.8246], ["O", 0.3791, 0.901, 0.4758], ["O", 0.5219, 0.5078, 0.7657], ["Y", 0.8714, 0.0647, 0.6478], ["O", 0.4877, 0.6523, 0.832], ["O", 0.022, 0.0935, 0.5149], ["O", 0.9348, 0.9591, 0.8805], ["O", 0.1782, 0.208, 0.733], ["O", 0.6504, 0.1259, 0.9893], ["O", 0.8746, 0.1221, 0.7678], ["O", 0.2477, 0.684, 0.8643], ["Y", 0.1235, 0.8591, 0.6601], ["O", 0.0671, 0.8782, 0.5268], ["O", 0.9769, 0.4358, 0.8652], ["Y", 0.8569, 0.6155, 0.8946], ["O", 0.0631, 0.2257, 0.8184], ["O", 0.7713, 0.7721, 0.7538], ["O", 0.9063, 0.3756, 0.7653], ["O", 0.397, 0.1775, 0.8808], ["O", 0.2409, 0.9504, 0.7128], ["O", 0.005, 0.9499, 0.6115], ["Y", 0.0292, 0.0036, 0.9372], ["Y", 0.5879, 0.8136, 0.6353], ["O", 0.7276, 0.539, 0.8502], ["O", 0.4665, 0.6419, 0.6333], ["O", 0.4526, 0.8013, 0.7624], ["O", 0.4457, 0.3143, 0.7999], ["O", 0.0836, 0.8111, 0.9478], ["O", 0.5579, 0.012, 0.5114], ["O", 0.8399, 0.3459, 0.9767], ["O", 0.6823, 0.3811, 0.7036], ["O", 0.3404, 0.4089, 0.9737], ["O", 0.3934, 0.1669, 0.6366], ["O", 0.5275, 0.2753, 0.9493], ["O", 0.9476, 0.3953, 0.5917], ["Hf", 0.5432, 0.3398, 0.7421], ["O", 0.8091, 0.939, 0.8168], ["Y", 0.7971, 0.3717, 0.8293], ["Y", 0.7225, 0.2045, 0.9217], ["Y", 0.4244, 0.9838, 0.7431], ["O", 0.6464, 0.2156, 0.6122], ["O", 0.5475, 0.5237, 0.5172], ["O", 0.0823, 0.1844, 0.5952], ["Y", 0.559, 0.1689, 0.8314], ["Hf", 0.4382, 0.6207, 0.5652], ["O", 0.1874, 0.6763, 0.6763], ["Hf", 0.7636, 0.923, 0.8811], ["O", 0.2084, 0.3406, 0.8973], ["O", 0.2267, 0.0241, 0.95], ["O", 0.6775, 0.2729, 0.7799]]}, "structure_after_r2scan": {"lattice_angstrom": [[11.361, 0.0, 0.0], [0.0, 11.361, 0.0], [0.0, 0.0, 30.693]], "sites_fractional": [["Ge", 0.9838, 0.9713, 0.4726], ["Ge", 0.2689, 0.288, 0.4624], ["Ge", 0.0277, 0.5388, 0.4667], ["Ge", 0.2642, 0.7569, 0.4614], ["Ge", 0.4859, 0.9833, 0.4551], ["Ge", 0.7618, 0.2555, 0.4639], ["Ge", 0.484, 0.4891, 0.4556], ["Ge", 0.7755, 0.7563, 0.4668], ["Ge", 0.1225, 0.3881, 0.4177], ["Ge", 0.3735, 0.1351, 0.4178], ["Ge", 0.1263, 0.8797, 0.4201], ["Ge", 0.3717, 0.6278, 0.4131], ["Ge", 0.6347, 0.3776, 0.4165], ["Ge", 0.8739, 0.109, 0.4206], ["Ge", 0.6295, 0.863, 0.4178], ["Ge", 0.8851, 0.6302, 0.4172], ["Ge", 0.9953, 0.2476, 0.3736], ["Ge", 0.2494, 0.0042, 0.3717], ["Ge", 0.0057, 0.7562, 0.3705], ["Ge", 0.2478, 0.4999, 0.3685], ["Ge", 0.5029, 0.2544, 0.3706], ["Ge", 0.7493, 0.9967, 0.3708], ["Ge", 0.5023, 0.7492, 0.3692], ["Ge", 0.7559, 0.5054, 0.3707], ["Ge", 0.125, 0.125, 0.3239], ["Ge", 0.375, 0.375, 0.3239], ["Ge", 0.125, 0.625, 0.3239], ["Ge", 0.375, 0.875, 0.3239], ["Ge", 0.625, 0.125, 0.3239], ["Ge", 0.875, 0.375, 0.3239], ["Ge", 0.625, 0.625, 0.3239], ["Ge", 0.875, 0.875, 0.3239], ["Ge", 0.0, 0.0, 0.2776], ["Ge", 0.25, 0.25, 0.2776], ["Ge", 0.0, 0.5, 0.2776], ["Ge", 0.25, 0.75, 0.2776], ["Ge", 0.5, 0.0, 0.2776], ["Ge", 0.75, 0.25, 0.2776], ["Ge", 0.5, 0.5, 0.2776], ["Ge", 0.75, 0.75, 0.2776], ["Ge", 0.125, 0.375, 0.2313], ["Ge", 0.375, 0.125, 0.2313], ["Ge", 0.125, 0.875, 0.2313], ["Ge", 0.375, 0.625, 0.2313], ["Ge", 0.625, 0.375, 0.2313], ["Ge", 0.875, 0.125, 0.2313], ["Ge", 0.625, 0.875, 0.2313], ["Ge", 0.875, 0.625, 0.2313], ["Ge", 0.0, 0.25, 0.1851], ["Ge", 0.25, 0.0, 0.1851], ["Ge", 0.0, 0.75, 0.1851], ["Ge", 0.25, 0.5, 0.1851], ["Ge", 0.5, 0.25, 0.1851], ["Ge", 0.75, 0.0, 0.1851], ["Ge", 0.5, 0.75, 0.1851], ["Ge", 0.75, 0.5, 0.1851], ["Ge", 0.125, 0.125, 0.1388], ["Ge", 0.375, 0.375, 0.1388], ["Ge", 0.125, 0.625, 0.1388], ["Ge", 0.375, 0.875, 0.1388], ["Ge", 0.625, 0.125, 0.1388], ["Ge", 0.875, 0.375, 0.1388], ["Ge", 0.625, 0.625, 0.1388], ["Ge", 0.875, 0.875, 0.1388], ["Ge", 0.0064, 0.9951, 0.0926], ["Ge", 0.2467, 0.2481, 0.09], ["Ge", 0.9966, 0.5005, 0.0918], ["Ge", 0.2461, 0.7541, 0.0929], ["Ge", 0.5008, 0.996, 0.0908], ["Ge", 0.751, 0.2501, 0.0926], ["Ge", 0.5041, 0.4969, 0.0941], ["Ge", 0.7536, 0.7449, 0.0889], ["Ge", 0.109, 0.3694, 0.0439], ["Ge", 0.3735, 0.1203, 0.0438], ["Ge", 0.1091, 0.8589, 0.0432], ["Ge", 0.3733, 0.6186, 0.052], ["Ge", 0.6273, 0.3773, 0.0462], ["Ge", 0.8773, 0.1195, 0.0481], ["Ge", 0.6191, 0.8615, 0.0415], ["Ge", 0.8809, 0.6194, 0.0394], ["Ge", 0.959, 0.2649, 0.9957], ["Ge", 0.2561, 0.9781, 0.0019], ["Ge", 0.0277, 0.6838, 0.9808], ["Ge", 0.2468, 0.4971, 0.0073], ["Ge", 0.5259, 0.2279, 0.0038], ["Ge", 0.74, 0.006, 0.003], ["Ge", 0.465, 0.7482, 0.9983], ["Ge", 0.7591, 0.4791, 0.9942], ["O", 0.8847, 0.5666, 0.6671], ["Y", 0.3835, 0.9121, 0.5471], ["Y", 0.8497, 0.5534, 0.5767], ["O", 0.1285, 0.6581, 0.4821], ["Y", 0.006, 0.2997, 0.5313], ["Hf", 0.9355, 0.0583, 0.8262], ["O", 0.9849, 0.696, 0.5845], ["O", 0.2643, 0.0603, 0.551], ["O", 0.6833, 0.2412, 0.5159], ["Hf", 0.3624, 0.3242, 0.915], ["Y", 0.563, 0.6756, 0.7587], ["O", 0.1106, 0.4394, 0.6974], ["O", 0.8012, 0.9838, 0.9494], ["O", 0.8847, 0.3369, 0.4788], ["O", 0.8597, 0.1923, 0.8675], ["O", 0.9537, 0.7645, 0.7068], ["O", 0.4861, 0.2244, 0.556], ["O", 0.7807, 0.6886, 0.5188], ["O", 0.9648, 0.5845, 0.944], ["Y", 0.5656, 0.5923, 0.8931], ["Hf", 0.7873, 0.7202, 0.68], ["O", 0.4355, 0.4386, 0.5838], ["Y", 0.5736, 0.4829, 0.6485], ["Hf", 0.2673, 0.0418, 0.8745], ["O", 0.351, 0.8558, 0.9859], ["O", 0.9453, 0.694, 0.8453], ["O", 0.736, 0.8897, 0.6709], ["O", 0.0266, 0.5977, 0.7691], ["Y", 0.856, 0.8388, 0.5614], ["O", 0.4445, 0.1715, 0.717], ["Y", 0.0894, 0.5719, 0.8387], ["O", 0.9689, 0.9944, 0.6883], ["O", 0.3349, 0.887, 0.889], ["O", 0.2388, 0.5961, 0.5813], ["Hf", 0.0355, 0.2668, 0.8791], ["O", 0.1938, 0.8549, 0.5893], ["Y", 0.3016, 0.2402, 0.5756], ["O", 0.1792, 0.6203, 0.979], ["O", 0.6332, 0.0408, 0.8815], ["O", 0.6986, 0.5329, 0.9456], ["Hf", 0.1304, 0.7153, 0.551], ["O", 0.6732, 0.4521, 0.5859], ["O", 0.7659, 0.0039, 0.5717], ["Y", 0.2876, 0.2541, 0.6853], ["Hf", 0.0279, 0.5965, 0.7034], ["O", 0.0913, 0.0786, 0.8756], ["O", 0.6837, 0.1098, 0.6995], ["Hf", 0.5255, 0.0918, 0.6571], ["O", 0.2202, 0.4632, 0.8005], ["O", 0.4, 0.369, 0.479], ["O", 0.5184, 0.9844, 0.599], ["O", 0.9989, 0.5058, 0.5215], ["O", 0.9982, 0.2005, 0.9448], ["O", 0.699, 0.7478, 0.8915], ["O", 0.2197, 0.3504, 0.6282], ["Y", 0.2594, 0.7498, 0.929], ["Y", 0.275, 0.5294, 0.6481], ["O", 0.3053, 0.9944, 0.8134], ["O", 0.5497, 0.0032, 0.7815], ["Y", 0.7075, 0.9678, 0.7465], ["O", 0.8862, 0.2238, 0.6727], ["O", 0.6325, 0.2807, 0.866], ["O", 0.4966, 0.9333, 0.6846], ["Hf", 0.7844, 0.25, 0.724], ["O", 0.6216, 0.6485, 0.6871], ["Hf", 0.6217, 0.0962, 0.5586], ["O", 0.4128, 0.4053, 0.6868], ["O", 0.0299, 0.9429, 0.7882], ["O", 0.4529, 0.6839, 0.9454], ["Hf", 0.5639, 0.3774, 0.5444], ["Y", 0.9184, 0.7757, 0.7836], ["O", 0.8446, 0.8942, 0.4844], ["O", 0.749, 0.7196, 0.6132], ["O", 0.3055, 0.7323, 0.5192], ["Hf", 0.3892, 0.4704, 0.8142], ["O", 0.4982, 0.7633, 0.5666], ["Y", 0.0257, 0.3182, 0.6414], ["O", 0.4245, 0.4508, 0.8786], ["Hf", 0.0596, 0.0504, 0.7352], ["Hf", 0.0982, 0.0163, 0.564], ["O", 0.1988, 0.2878, 0.5138], ["Y", 0.0695, 0.3581, 0.7659], ["Y", 0.3491, 0.7937, 0.8269], ["O", 0.3637, 0.8932, 0.4712], ["O", 0.4981, 0.4966, 0.7623], ["Y", 0.8233, 0.053, 0.6419], ["O", 0.4745, 0.643, 0.8292], ["O", 0.009, 0.0896, 0.5114], ["O", 0.9179, 0.9449, 0.8795], ["O", 0.1259, 0.2115, 0.7232], ["O", 0.6419, 0.1242, 0.9876], ["O", 0.8681, 0.1084, 0.7631], ["O", 0.2321, 0.6772, 0.8631], ["Y", 0.0933, 0.8581, 0.6581], ["O", 0.0471, 0.8716, 0.5224], ["O", 0.9646, 0.4246, 0.8596], ["Y", 0.8392, 0.6028, 0.8924], ["O", 0.0443, 0.2144, 0.8143], ["O", 0.7419, 0.7604, 0.7501], ["O", 0.8787, 0.3644, 0.7614], ["O", 0.3851, 0.1663, 0.8812], ["O", 0.1981, 0.965, 0.71], ["O", 0.9768, 0.946, 0.607], ["Y", 0.0118, 0.9952, 0.9363], ["Y", 0.5625, 0.801, 0.6324], ["O", 0.7094, 0.519, 0.8507], ["O", 0.4417, 0.6279, 0.6298], ["O", 0.4104, 0.7866, 0.7594], ["O", 0.4232, 0.3042, 0.7975], ["O", 0.0703, 0.8066, 0.9465], ["O", 0.535, 0.0062, 0.5094], ["O", 0.8324, 0.3443, 0.9741], ["O", 0.6565, 0.3644, 0.6988], ["O", 0.3225, 0.4115, 0.9693], ["O", 0.3688, 0.1527, 0.6362], ["O", 0.5133, 0.2696, 0.9486], ["O", 0.9344, 0.387, 0.5891], ["Hf", 0.5199, 0.328, 0.7394], ["O", 0.7904, 0.9309, 0.8153], ["Y", 0.7761, 0.3547, 0.8267], ["Y", 0.7021, 0.1915, 0.9186], ["Y", 0.3858, 0.9714, 0.7423], ["O", 0.6515, 0.1654, 0.6185], ["O", 0.521, 0.5363, 0.5108], ["O", 0.0767, 0.1809, 0.5907], ["Y", 0.5326, 0.1511, 0.8288], ["Hf", 0.41, 0.6155, 0.5619], ["O", 0.1588, 0.6735, 0.672], ["Hf", 0.7465, 0.9106, 0.8802], ["O", 0.195, 0.3199, 0.8941], ["O", 0.2102, 0.0239, 0.9487], ["O", 0.6545, 0.2572, 0.7766]]}, "definitions": "The barrier for holes is the channel's valence edge less the insulator's, and that for electrons is the insulator's conduction edge less the channel's. By our own rule, the glass's valence edge passes over one filled level for every 20 anions, which in oxides usually puts it 0.2 to 0.7 eV under the highest, and with nitrogen can put it further. Its conduction edge passes over up to as many empty levels that are spread over fewer than ten atoms.", "run_times": ["r²SCAN and HSE06 on the channel's crystal in our DFT code (8 atoms): 44 s on 16 vCPUs (Intel Xeon).", "melt, quench and vibrations of the glass with PET-MAD, 6 runs (100 atoms): 817 to 2,435 s each on 4 vCPUs (AMD EPYC, Intel Xeon).", "r²SCAN relaxation of the glass in our DFT code, 6 runs (100 atoms): 162 to 617 s each on 16 vCPUs (AMD EPYC, Intel Xeon).", "levels of the glass in our DFT code, once with HSE06 and twice with dielectric-dependent PBE0, 6 runs (100 atoms): 438 to 1,400 s each on 16 vCPUs (AMD EPYC, Intel Xeon).", "melt and quench of the insulator on the channel with PET-MAD, 10 runs (220 atoms): 492 to 1,293 s each on 16 vCPUs (AMD EPYC, Intel Xeon).", "r²SCAN relaxation of the stack in our DFT code, 10 runs (220 atoms): 246 to 796 s each on 16 vCPUs (AMD EPYC, Intel Xeon)."]}